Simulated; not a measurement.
{"formula": "Sc2RhPtIn4", "space_group": "Amm2", "property": "electric field gradients and quadrupole couplings", "method": {"name": "r²SCAN", "program": "dft", "known_error": "These runs use's own PAW data, which differ from the ground state's."}, "notes": ["The gradients are for atoms at rest. Vzz is the tensor's principal value of largest size. A coupling is the size of eQVzz/h, for the isotope's tabulated quadrupole moment Q (Stone, IAEA, INDC(NDS)-0833, 2021). A site's number counts its element's sites in the structure's order.", "Spin–orbit coupling is left out, which can move the gradients at and beside Pt and In. In our tests it moved some heavy elements' by next to nothing, and Bi's in Bi₂Se₃ by over half.", "We haven't compared a gradient at Pt with measurement, so the known error doesn't cover it."], "caution": "Some of these results are doubtful; see the notes after them.", "values": {"sites": {"Sc1": {"Vzz_1e21_V_per_m2": 4.62, "asymmetry": 0.91, "isotope": "45Sc", "quadrupole_coupling_size_MHz": 24.6, "highest_NQR_line_MHz": 4.8}, "Sc2": {"Vzz_1e21_V_per_m2": 4.4, "asymmetry": 0.8, "isotope": "45Sc", "quadrupole_coupling_size_MHz": 23.4, "highest_NQR_line_MHz": 4.67}, "Rh": {"Vzz_1e21_V_per_m2": -1.85, "asymmetry": 0.51}, "Pt": {"Vzz_1e21_V_per_m2": 8.41, "asymmetry": 0.32, "Vzz_axis": "along a"}, "In1": {"Vzz_1e21_V_per_m2": 8.15, "asymmetry": 0.04, "isotope": "115In", "quadrupole_coupling_size_MHz": 152, "highest_NQR_line_MHz": 25.4}, "In2": {"Vzz_1e21_V_per_m2": 6.59, "asymmetry": 0.52, "isotope": "115In", "quadrupole_coupling_size_MHz": 123, "highest_NQR_line_MHz": 20.0}}}, "structure": {"cell": {"a": 7.72, "b": 4.242, "c": 9.984}, "sites": [["Sc", "2a", 0, 0, 0], ["Sc", "2b", 0.5, 0, 0.141], ["Rh", "2a", 0, 0, 0.2845], ["Pt", "2b", 0.5, 0, 0.852], ["In", "4c", 0.199, 0, 0.7078], ["In", "4c", 0.2951, 0, 0.4299]], "relaxed_in": "r²SCAN", "starting_structure": "a calculated one from the Open Quantum Materials Database"}, "ground_state": {"method": "r²SCAN", "program": "dft", "energy_above_hull_meV_per_atom": 62, "magnetic_order": "none"}, "notes_on_the_results": {"notes": ["By Löwdin's projections in the DFT code, Pt's d orbitals hold 9.06 electrons, and dxy + dx²−y² − (dxz + dyz)/2 − dz² is +0.01, with z along the axis of Vzz. These counts move charge from anions to cations, so they compare only between sites with like neighbours, and to about 0.03 electron. A positive imbalance makes Vzz more positive, but uneven p orbitals, which aren't counted, often outweigh it.", "The gradient at Pt is what is left of large parts that cancel.", "At Sc1, Sc2, Rh, In1 and In2, a coarser mesh of k-points may change the gradient by up to a quarter, or by 0.04 × 10²¹ V/m² where it is small.", "Where the asymmetry is near 1, Vzz's sign and axis say little.", "The remaining notes are on the crystal's structure and ground state.", "Started from a learned potential's guess instead, DFT relaxes the crystal into another form, with space group Amm2 and 20.40 Å³ per atom, which is 7 meV per atom lower, and which the energy above the hull doesn't count."]}, "run_times": {"this_property": ["r²SCAN single point with electric field gradients (8 atoms, 2,520 k-points): 2.7 min on 4 vCPUs (Intel Xeon).", "r²SCAN single point with electric field gradients on a coarser k-mesh as a check (8 atoms, 1,344 k-points): 3.0 min on 4 vCPUs (Intel Xeon).", "r²SCAN single point (8 atoms, 540 k-points): 54 s on 4 vCPUs (Intel Xeon).", "Together these used 26 vCPU-minutes."]}}